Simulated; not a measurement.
{"formula": "ZnO", "space_group": "Fm-3m", "property": "orbital make-up of the electronic states", "method": {"name": "r²SCAN, with Löwdin's projections of the states", "program": "our DFT code", "known_error": "In our tests on 61 crystals, our DFT code and VASP agreed within 0.05 eV on a centre and 1 point on a share nine times in ten, but another choice of orbitals often changes a share by 10 to 60% of itself, and typically moves a centre by 0.1 eV, or by 0.3 for an early metal's d and 0.7 for a metal's p."}, "notes": ["Our DFT code projects the states on free atoms' orbitals, made orthogonal by Löwdin's method, and our own script averages over energy, so counts and shares are approximate.", "A shell's centre is the mean energy of the middle 80% of its filled states, over all its element's atoms, and its marks are the means around their 10% and 90% points. Its count includes its share of the bonds, so a formally empty shell has one too.", "What a shell has below the lowest energy that is counted, as in the 2s bands of N, O and F, is left out, so its count can be short.", "In our tests against measurement (in arXiv:1505.05245 and arXiv:2007.11150), r²SCAN put the d states of Zn and Cd 1.6 to 3.2 eV too high.", "Energies are from the valence-band top, and states are counted down to −12 eV, or −17 for Zn 3d. A shell may have gaps between its marks, so its centre is a mean and needn't be a level. Weight in a distant band can pull a mark far out, and the centre too.", "The shares of the highest filled and the lowest empty state are means over any states that are degenerate with them. Those within 0.3 eV can differ, since a flatter band nearby can outweigh that state.", "The remaining notes are on the crystal's structure and ground state.", "A real form can lie above another if it is made at high pressure or temperature. DFT can also misrank two forms, as r²SCAN puts rutile above anatase, and hcp Co above bcc.", "The gap of an oxide of Zn, Cd, In or tetravalent Sn in r²SCAN is often half the real one."], "caution": "Some of these results are doubtful; see the notes after them.", "structure": {"cell": {"a": 4.267}, "sites": [["Zn", "4a", 0, 0, 0], ["O", "4b", 0.5, 0.5, 0.5]], "relaxed_in": "r²SCAN", "starting_structure": "a calculated one from the Materials Project"}, "values": {"filled_shells": {"Zn 3d": {"electrons_per_atom": 9.9, "centre_eV": -4.82, "lower_mark_eV": -5.9, "upper_mark_eV": -2.9}, "O 2p": {"electrons_per_atom": 5.4, "centre_eV": -3.09, "lower_mark_eV": -6.2, "upper_mark_eV": -0.6}}, "shares_within_0.3_eV_of_the_valence_band_top_percent": {"O 2p": 77, "Zn 3d": 22, "the rest": 1}, "shares_within_0.3_eV_of_the_conduction_band_bottom_percent": {"O 2p": 5, "the rest": 95}, "shares_of_the_highest_filled_state_percent": {"O 2p": 77, "Zn 3d": 22, "the rest": 1}, "shares_of_the_lowest_empty_state_percent": {"the rest": 100}}, "ground_state": {"method": "r²SCAN", "program": "our DFT code", "energy_above_hull_meV_per_atom": 103, "magnetic_order": "none"}, "notes_on_the_results": {"notes": ["The rest of the states lies in shells that aren't named, such as most elements' outer s, or in no orbital, as between the atoms. At the conduction-band bottom it is so large that the named shells are a poor description. Most metals' empty p shells aren't projected on, so their neighbours' counts and shares take in part of that weight.", "The remaining notes are on the crystal's structure and ground state.", "The crystal lies 103 meV per atom above another structure of this formula, a measured one (COD 2300450) in space group P6_3mc."]}, "run_times": {"this_property": ["Our DFT code, r²SCAN single point with density of states (2 atoms, 10×10×10 k-mesh, 22×22×22 k-mesh for the density of states): 5 s on 4 vCPUs (Intel Xeon)."]}}